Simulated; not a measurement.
{"formula": "Hf3CN2", "space_group": "P-3m1", "property": "orbital make-up of the electronic states", "method": {"name": "r²SCAN, with Löwdin's projections of the states", "program": "our DFT code", "known_error": "In our tests on 61 crystals, our DFT code and VASP agreed within 0.05 eV on a centre and 1 point on a share nine times in ten, but another choice of orbitals often changes a share by 10 to 60% of itself, and typically moves a centre by 0.1 eV, or by 0.3 for an early metal's d and 0.7 for a metal's p."}, "notes": ["Our DFT code projects the states on free atoms' orbitals, made orthogonal by Löwdin's method, and our own script averages over energy, so counts and shares are approximate.", "A shell's centre is the mean energy of the middle 80% of its filled states, over all its element's atoms, and its marks are the means around their 10% and 90% points. Its count includes its share of the bonds, so a formally empty shell has one too.", "What a shell has below the lowest energy that is counted, as in the 2s bands of N, O and F, is left out, so its count can be short.", "Energies are from the Fermi level, and states are counted down to −12 eV. A shell may have gaps between its marks, so its centre is a mean and needn't be a level. Weight in a distant band can pull a mark far out, and the centre too.", "Densities of states are of both spins, and are converged to about 5%, except beside narrow peaks and in dips. Those at the Fermi level are averaged over about 0.1 eV, so beside a steep edge they take in its tail.", "The rest of the states lies in shells that aren't named, such as most elements' outer s, or in no orbital, as between the atoms. Most metals' empty p shells aren't projected on, so their neighbours' counts and shares take in part of that weight.", "These states are calculated without spin–orbit coupling, which would split Hf 5d."], "values": {"filled_shells": {"Hf 5d": {"electrons_per_atom": 2.5, "centre_eV": -4.64, "lower_mark_eV": -8.2, "upper_mark_eV": -0.9}, "C 2p": {"electrons_per_atom": 3.4, "centre_eV": -3.95, "lower_mark_eV": -5.9, "upper_mark_eV": -2.4}, "N 2p": {"electrons_per_atom": 4.2, "centre_eV": -5.67, "lower_mark_eV": -7.3, "upper_mark_eV": -3.7}}, "states_at_the_fermi_level_per_eV_per_atom": 0.26, "mean_states_per_eV_per_atom_in_ranges_from_the_fermi_level": {"−1.5 to 0 eV": 0.17, "−0.3 to 0 eV": 0.24, "0 to 0.3 eV": 0.26, "0 to 1.5 eV": 0.32}, "shares_at_the_fermi_level_percent": {"Hf 5d": 76, "N 2p": 13, "C 2p": 7, "the rest": 4}, "states_at_the_fermi_level_per_eV_per_atom_of_its_element": {"Hf 5d": 0.39, "C 2p": 0.11, "N 2p": 0.1}}, "structure": {"cell": {"a": 3.231, "c": 7.907}, "sites": [["Hf", "1a", 0, 0, 0], ["Hf", "2d", "1/3", "2/3", 0.3366], ["C", "1b", 0, 0, 0.5], ["N", "2d", "1/3", "2/3", 0.8393]], "relaxed_in": "r²SCAN", "starting_structure": "a calculated one from the Open Quantum Materials Database"}, "ground_state": {"method": "r²SCAN", "program": "our DFT code", "energy_above_hull_meV_per_atom": 18, "magnetic_order": "none"}, "notes_on_the_results": {"notes": ["Within 1.5 eV of the Fermi level the density of states, per eV and atom and averaged over about 0.1 eV, is highest (0.37) at the upper end of that range. Within 1.5 eV of the Fermi level it is lowest (0.12) at the lower end of that range.", "The remaining notes are on the crystal's structure and ground state.", "Another structure of this formula, one from Alexandria in space group Immm, lies 16 meV per atom below the crystal."]}, "run_times": {"this_property": ["Our DFT code, r²SCAN single point with density of states (6 atoms, 845 k-points, 4,761-point k-mesh for the density of states): 13 s on 16 vCPUs (AMD EPYC)."]}}